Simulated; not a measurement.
{"formula": "PdAuZn5", "space_group": "P4/mmm", "property": "Mössbauer parameters", "of": {"nucleus": "197Au"}, "method": {"name": "r²SCAN", "program": "dft", "known_error": "Those of linear gold(I) were 11 to 38% too small, and those of square-planar gold(III) up to 1.9 mm/s off, most of all where the measured one is near zero."}, "notes": ["Spin–orbit coupling is left out, which can move the gradients at and beside Au. In our tests it moved some heavy elements' by next to nothing, and Bi's in Bi₂Se₃ by over half.", "The line was fitted to shifts from −1.47 to +2.45 mm/s, so one outside that range may be further off."], "values": {"sites": {"Au": {"isomer_shift_mm_per_s": null, "quadrupole_splitting_mm_per_s": 2.05, "Vzz_1e21_V_per_m2": 19.3, "asymmetry": 0, "Vzz_axis": "along c"}}}, "structure": {"cell": {"a": 4.469, "c": 5.539}, "sites": [["Pd", "1a", 0, 0, 0], ["Au", "1d", 0.5, 0.5, 0.5], ["Zn", "1b", 0, 0, 0.5], ["Zn", "4i", 0, 0.5, 0.2324]], "relaxed_in": "r²SCAN", "starting_structure": "a calculated one from the Alexandria database"}, "ground_state": {"method": "r²SCAN", "program": "dft", "energy_above_hull_meV_per_atom": 70, "magnetic_order": "none"}, "notes_on_the_results": {"notes": ["The parameters are for atoms at rest. Velocities are for the γ ray of 77.3 keV. The splitting has the sign of eQVzz, for the ground level's tabulated quadrupole moment Q of +547 mb (Stone, IAEA, INDC(NDS)-0833, 2021).", "At Au the isomer shift comes out as +4.37 mm/s.", "By Löwdin's projections in the DFT code, Au's d orbitals hold 9.80 electrons, and dxy + dx²−y² − (dxz + dyz)/2 − dz² is −0.03, with z along the axis of Vzz. These counts move charge from anions to cations, so they compare only between sites with like neighbours, and to about 0.03 electron. A positive imbalance makes Vzz more positive, but uneven p orbitals, which aren't counted, often outweigh it.", "The isomer shift is against a source in Pt, from the density at the nucleus by a straight line that is fitted to the measured shifts of 12 sites. It misses those by nearly a fifth of their range, so the shift isn't given as a value."]}, "run_times": {"this_property": ["r²SCAN single point with electric field gradients (7 atoms, 3,380 k-points): 21 s on 4 vCPUs (Intel Xeon).", "r²SCAN single point with electric field gradients on a coarser k-mesh as a check (7 atoms, 1,568 k-points): 15 s on 4 vCPUs (Intel Xeon).", "r²SCAN single point (7 atoms, 768 k-points): 16 s on 4 vCPUs (AMD EPYC).", "Together these used 3.5 vCPU-minutes."]}}